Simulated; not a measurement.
{"formula": "SrIn6Ga2", "space_group": "P4/mmm", "property": "electric field gradients and quadrupole couplings", "method": {"name": "r²SCAN", "program": "dft", "known_error": "In our tests on 74 crystals, 83 quadrupole couplings of various elements lay typically 10% from the measured ones, and within 25% four times in five, though small ones can be far off."}, "notes": ["The gradients are for atoms at rest. Vzz is the tensor's principal value of largest size. A coupling is the size of eQVzz/h, for the isotope's tabulated quadrupole moment Q (Stone, IAEA, INDC(NDS)-0833, 2021). A site's number counts its element's sites in the structure's order.", "Spin–orbit coupling is left out, which can move the gradients at and beside In. In our tests it moved some heavy elements' by next to nothing, and Bi's in Bi₂Se₃ by over half.", "At Sr, In2 and In3, a coarser mesh of k-points may change the gradient by up to a quarter, or by 0.04 × 10²¹ V/m² where it is small."], "caution": "Some of these results are doubtful; see the notes after them.", "values": {"sites": {"Sr": {"Vzz_1e21_V_per_m2": 2.36, "asymmetry": 0.0, "isotope": "87Sr", "quadrupole_coupling_size_MHz": 17.4, "highest_NQR_line_MHz": 2.9}, "In1": {"Vzz_1e21_V_per_m2": null}, "In2": {"Vzz_1e21_V_per_m2": 1.63, "asymmetry": 0.0, "isotope": "115In", "quadrupole_coupling_size_MHz": 30.4, "highest_NQR_line_MHz": 5.06}, "In3": {"Vzz_1e21_V_per_m2": 3.88, "asymmetry": 0.52, "isotope": "115In", "quadrupole_coupling_size_MHz": 72.3, "highest_NQR_line_MHz": 11.8}, "Ga": {"Vzz_1e21_V_per_m2": -0.61, "asymmetry": 0.0, "Vzz_axis": "along c (towards a neighbouring Ga)", "isotope": "69Ga", "quadrupole_coupling_size_MHz": 2.53, "highest_NQR_line_MHz": 1.26}}}, "structure": {"cell": {"a": 4.583, "c": 10.963}, "sites": [["Sr", "1a", 0, 0, 0], ["In", "1b", 0, 0, 0.5], ["In", "1d", 0.5, 0.5, 0.5], ["In", "4i", 0, 0.5, 0.2718], ["Ga", "2h", 0.5, 0.5, 0.1134]], "relaxed_in": "r²SCAN", "starting_structure": "a calculated one from the Alexandria database"}, "ground_state": {"method": "r²SCAN", "program": "dft", "energy_above_hull_meV_per_atom": 61, "magnetic_order": "none"}, "notes_on_the_results": {"notes": ["In 10²¹ V/m², Vzz comes out as +0.92 (asymmetry 0.00) at In1. That isn't given as a value, since it changes much with the k-points.", "At Ga, a coarser mesh of k-points changes the gradient by 22%.", "By Löwdin's projections, Ga's p orbital along the axis of Vzz holds 0.71 electrons, and the two across it 0.75 each on average. These counts move charge from anions to cations, so they compare only between sites with like neighbours, and to about 0.03 electron. In our tests an imbalance of under 0.2 electron followed the gradient poorly."]}, "run_times": {"this_property": ["r²SCAN single point with electric field gradients (9 atoms, 1,620 k-points): 15 s on 16 vCPUs (AMD EPYC).", "r²SCAN single point with electric field gradients (9 atoms, 784 k-points): 31 s on 4 vCPUs (AMD EPYC).", "r²SCAN single point (9 atoms, 384 k-points): 25 s on 4 vCPUs (AMD EPYC).", "Together these used 7.7 vCPU-minutes."]}}